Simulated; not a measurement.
{"formula": "YPtIn", "space_group": "P-62m", "property": "shifts of the vibrations at Γ with pressure", "method": {"name": "harmonic modes at Γ, from force constants by perturbation theory in r²SCAN, in cells with 2% less and more volume, with the shape and atoms relaxed", "program": "The DFT code, with our own scripts for the modes and their slopes", "known_error": "In our only test on a metal, Sb, the slope was nearly twice the measured one, while in 14 insulators without moments, half of 62 measured slopes, all under 10 cm⁻¹ per GPa, were met within 0.4."}, "notes": ["A Grüneisen parameter is −d ln ν/d ln V, and a slope is that times the frequency over the bulk modulus, both at zero pressure and 0 K.", "In our tests, two codes' Grüneisen parameters differed by up to 0.15 for lines above 170 cm⁻¹, and mostly by up to 0.4 for those from 90 to 150, and none under 90 was compared. For a line near 90 cm⁻¹ that pressure softens fast, they were −5.9 and −4.4.", "In our tests on 20 non-magnetic metals in r²SCAN, 1.5 times the k-points along each axis changed the highest line's Grüneisen parameter by 3% or less in 18, and by 10 and 14% in the other two.", "The k-points can move a metal's low modes far: in our tests a denser mesh raised one by half in one metal, and made a large imaginary one real in another.", "The values leave out spin–orbit coupling."], "caution": "Some of these results are doubtful; see the notes after them.", "values": {"highest_mode_slope_cm-1_per_GPa": 3.0, "highest_mode_gruneisen_parameter": 1.76, "least_gruneisen_parameter_of_modes_from_50_cm-1": 1.1, "modes": [{"frequency_cm-1": 72, "symmetry": "E′", "allowed_in": "Raman and infrared", "gruneisen_parameter": 1.1, "slope_cm-1_per_GPa": 0.8, "kinetic_energy_and_motion": "Pt 74%, In 21%"}, {"frequency_cm-1": 82, "symmetry": "A2″", "allowed_in": "infrared", "gruneisen_parameter": 1.8, "slope_cm-1_per_GPa": 1.3, "kinetic_energy_and_motion": "Pt 83%, In 17%"}, {"frequency_cm-1": 84, "symmetry": "A1″", "allowed_in": "neither Raman nor infrared", "gruneisen_parameter": 2.3, "slope_cm-1_per_GPa": 1.7, "kinetic_energy_and_motion": "Pt 100%"}, {"frequency_cm-1": 90, "symmetry": "E′", "allowed_in": "Raman and infrared", "gruneisen_parameter": 2.0, "slope_cm-1_per_GPa": 1.6, "kinetic_energy_and_motion": "Pt 90%"}, {"frequency_cm-1": 95, "symmetry": "A2′", "allowed_in": "neither Raman nor infrared", "gruneisen_parameter": 2.1, "slope_cm-1_per_GPa": 1.8, "kinetic_energy_and_motion": "In 77%, Y 23%"}, {"frequency_cm-1": 105, "symmetry": "A1′", "allowed_in": "Raman", "gruneisen_parameter": 2.0, "slope_cm-1_per_GPa": 1.9, "kinetic_energy_and_motion": "Y 58%, In 42%"}, {"frequency_cm-1": 111, "symmetry": "E″", "allowed_in": "Raman", "gruneisen_parameter": 2.1, "slope_cm-1_per_GPa": 2.1, "kinetic_energy_and_motion": "In 57%, Y 43%"}, {"frequency_cm-1": 113, "symmetry": "E′", "allowed_in": "Raman and infrared", "gruneisen_parameter": 2.8, "slope_cm-1_per_GPa": 2.8, "kinetic_energy_and_motion": "Pt 54%, Y 23%, In 23%"}, {"frequency_cm-1": 117, "symmetry": "E′", "allowed_in": "Raman and infrared", "gruneisen_parameter": 2.8, "slope_cm-1_per_GPa": 3.0, "kinetic_energy_and_motion": "Y 78%"}, {"frequency_cm-1": 127, "symmetry": "E″", "allowed_in": "Raman", "gruneisen_parameter": 2.0, "slope_cm-1_per_GPa": 2.4, "kinetic_energy_and_motion": "Y 57%, In 43%"}, {"frequency_cm-1": 130, "symmetry": "A2″", "allowed_in": "infrared", "gruneisen_parameter": 2.3, "slope_cm-1_per_GPa": 2.7, "kinetic_energy_and_motion": "Y 52%, Pt 46%"}, {"frequency_cm-1": 147, "symmetry": "E′", "allowed_in": "Raman and infrared", "gruneisen_parameter": 2.3, "slope_cm-1_per_GPa": 3.1, "kinetic_energy_and_motion": "In 71%, Pt 21%"}, {"frequency_cm-1": 163, "symmetry": "A2″", "allowed_in": "infrared", "gruneisen_parameter": 2.0, "slope_cm-1_per_GPa": 2.9, "kinetic_energy_and_motion": "In 52%, Y 25%, Pt 23%"}, {"frequency_cm-1": 164, "symmetry": "E′", "allowed_in": "Raman and infrared", "gruneisen_parameter": 1.9, "slope_cm-1_per_GPa": 2.9, "kinetic_energy_and_motion": "Y 57%, In 42%"}, {"frequency_cm-1": 176, "symmetry": "A2′", "allowed_in": "neither Raman nor infrared", "gruneisen_parameter": 1.89, "slope_cm-1_per_GPa": 3.0, "kinetic_energy_and_motion": "Y 77%, In 23%"}, {"frequency_cm-1": 184, "symmetry": "A1′", "allowed_in": "Raman", "gruneisen_parameter": 1.76, "slope_cm-1_per_GPa": 3.0, "kinetic_energy_and_motion": "In 58%, Y 42%"}], "bulk_modulus_GPa": 110, "percent_change_of_axes_for_1_percent_of_volume": {"a": 0.28, "c": 0.44}}, "structure": {"cell": {"a": 7.642, "c": 3.858}, "sites": [["Y", "3f", 0.4067, 0, 0], ["Pt", "1a", 0, 0, 0], ["Pt", "2d", "1/3", "2/3", 0.5], ["In", "3g", 0.7404, 0, 0.5]], "relaxed_in": "r²SCAN", "starting_structure": "a calculated one from the Materials Project"}, "ground_state": {"method": "r²SCAN", "program": "dft", "energy_above_hull_meV_per_atom": 0, "magnetic_order": "none"}, "notes_on_the_results": {"notes": ["If it's really a metal, free electrons largely hide the infrared lines.", "A separate calculation of its harmonic spectrum, by frozen waves, found no imaginary mode at its own wavevectors.", "The remaining notes are on the crystal's structure and ground state.", "Learned potentials relaxed some other structures of this formula and put them higher, and DFT didn't calculate them, so one may still be lower."]}, "run_times": {"this_property": ["r²SCAN relaxation in a fixed cell, 5 runs (9 atoms, 637 k-points): from 9 s (1 step) to 17 s (3 steps) on 16 vCPUs, summing to 62 s.", "r²SCAN DFPT Γ-point phonons with their ground state, 3 runs (9 atoms, 637 k-points): 13 to 19 min each on 16 vCPUs, summing to 49 min.", "Together these used 13 vCPU-hours."]}}